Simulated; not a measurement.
{"formula": "Na2TlGaF6", "space_group": "R3", "property": "effective masses", "method": {"name": "r²SCAN without spin–orbit coupling or phonons, as the bare bands' conductivity masses, averaged over each edge's carriers at 300 K", "program": "The DFT code and BoltzTraP2 26.3.1"}, "notes": ["A carrier's mass is the harmonic mean over directions.", "The distance to the next band is the least at one k-point, among the states within 0.1 eV of the edge.", "Spin–orbit coupling on its heavy atoms can change the masses markedly.", "Coordinates of k are in the reciprocal axes of the conventional cell.", "The remaining notes are on the crystal's structure and ground state.", "Without spin–orbit coupling, the gap in r²SCAN of a halide of Tl or Pb is typically about 10% too narrow.", "With spin–orbit coupling a gap in r²SCAN is usually too narrow, so it needn't be nearer the real one than the gap without."], "caution": "Some of these results are doubtful; see the notes after them.", "structure": {"cell": {"a": 5.717, "c": 15.717}, "sites": [["Na", "3a", 0, 0, 0], ["Na", "3a", 0, 0, 0.4749], ["Tl", "3a", 0, 0, 0.2094], ["Ga", "3a", 0, 0, 0.6741], ["F", "9b", 0.046, 0.6017, 0.2635], ["F", "9b", 0.0643, 0.3726, 0.403]], "relaxed_in": "r²SCAN", "starting_structure": "a calculated one from the Alexandria database"}, "values": {"electron_mass_mₑ": 0.83, "electron_masses_by_direction_mₑ": {"in the ab plane": 0.88, "along c": 0.76}, "electron_density_of_states_mass_mₑ": 0.82, "effective_density_of_conduction_states_at_300_K_per_cm3": 1.9e+19, "conduction_bottom_at": "zone-boundary point k = (0, 0, 1.5)", "distance_to_the_next_conduction_band_eV": 2.39, "hole_mass_mₑ": 6.0, "hole_masses_by_direction_mₑ": {"in the ab plane": 5.4, "along c": 7.6}, "hole_density_of_states_mass_mₑ": 18, "effective_density_of_valence_states_at_300_K_per_cm3": 2e+21, "valence_top_at": "near k = (0.26, 0.28, 1.44)", "distance_to_the_next_valence_band_eV": 1.51}, "ground_state": {"method": "r²SCAN", "program": "dft", "energy_above_hull_meV_per_atom": 60, "magnetic_order": "none"}, "notes_on_the_results": {"on_the_method": {"known_error": "We have no test on bands as narrow as its holes', whose masses depend strongly on the functional, and whose real carriers often hop as small polarons."}}, "run_times": {"this_property": ["r²SCAN single point with band energies, 3 runs (10 atoms, 4×4×4 k-mesh): from 11 s (bands at 1 k-point) to 23 s (bands at 107 k-points) on 4 vCPUs (Intel Xeon), summing to 49 s.", "r²SCAN single point with band energies, 3 runs (10 atoms, 4×4×4 k-mesh): from 14 s to 20 s (both of those: bands at 320 k-points) on 16 vCPUs (Intel Xeon), summing to 49 s.", "BoltzTraP2, band interpolation and Boltzmann transport (10 atoms, 2 bands, 428 irreducible k-points): 4 s on 4 vCPUs (AMD EPYC).", "Together these used 17 vCPU-minutes."]}}